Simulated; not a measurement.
{"formula": "LiScW2O8", "space_group": "C2/c", "property": "orbital make-up of the electronic states", "method": {"name": "r²SCAN, with Löwdin's projections of the states", "program": "our DFT code", "known_error": "In our tests on 61 crystals, our DFT code and VASP agreed within 0.05 eV on a centre and 1 point on a share nine times in ten, but another choice of orbitals often changes a share by 10 to 60% of itself, and typically moves a centre by 0.1 eV, or by 0.3 for an early metal's d and 0.7 for a metal's p."}, "notes": ["Our DFT code projects the states on free atoms' orbitals, made orthogonal by Löwdin's method, and our own script averages over energy, so counts and shares are approximate.", "A shell's centre is the mean energy of the middle 80% of its filled states, over all its element's atoms, and its marks are the means around their 10% and 90% points. Its count includes its share of the bonds, so a formally empty shell has one too.", "What a shell has below the lowest energy that is counted, as in the 2s bands of N, O and F, is left out, so its count can be short.", "Energies are from the valence-band top, and states are counted down to −12 eV. A shell may have gaps between its marks, so its centre is a mean and needn't be a level. Weight in a distant band can pull a mark far out, and the centre too.", "The shares of the highest filled and the lowest empty state are means over any states that are degenerate with them. Those within 0.3 eV can differ, since a flatter band nearby can outweigh that state.", "The rest of the states lies in shells that aren't named, such as most elements' outer s, or in no orbital, as between the atoms. Most metals' empty p shells aren't projected on, so their neighbours' counts and shares take in part of that weight.", "The d shell of Sc is wide enough to take in part of the neighbours' states, so its weight in the filled states can be too high.", "These states are calculated without spin–orbit coupling, which would split W 5d.", "The remaining notes are on the crystal's structure and ground state.", "In a wide-gap oxide of Ti, V, Nb, Ta, Mo or W, the gap in r²SCAN is typically 0 to 15% below the measured edge of absorption, by our tests."], "structure": {"cell": {"a": 9.531, "b": 11.596, "c": 4.923, "beta": 90.86}, "sites": [["Li", "4e", 0, 0.1492, 0.25], ["Sc", "4e", 0, 0.6633, 0.25], ["W", "8f", 0.2422, 0.0907, 0.7461], ["O", "8f", 0.1274, 0.3191, 0.0964], ["O", "8f", 0.1205, 0.1908, 0.6027], ["O", "8f", 0.1431, 0.4438, 0.5653], ["O", "8f", 0.1433, 0.0488, 0.0551]], "relaxed_in": "r²SCAN", "starting_structure": "a calculated one from the Materials Project"}, "values": {"filled_shells": {"Sc 3d": {"electrons_per_atom": 1.1, "centre_eV": -2.78, "lower_mark_eV": -4.8, "upper_mark_eV": -0.7}, "W 5d": {"electrons_per_atom": 3.0, "centre_eV": -3.95, "lower_mark_eV": -5.1, "upper_mark_eV": -2.0}, "O 2p": {"electrons_per_atom": 4.9, "centre_eV": -2.19, "lower_mark_eV": -4.7, "upper_mark_eV": -0.4}}, "shares_within_0.3_eV_of_the_valence_band_top_percent": {"O 2p": 96, "Sc 3d": 1, "W 5d": 1, "the rest": 1}, "shares_within_0.3_eV_of_the_conduction_band_bottom_percent": {"W 5d": 65, "O 2p": 19, "Sc 3d": 13, "the rest": 3}, "shares_of_the_highest_filled_state_percent": {"O 2p": 97, "W 5d": 1, "Sc 3d": 1, "the rest": 1}, "shares_of_the_lowest_empty_state_percent": {"W 5d": 68, "O 2p": 16, "Sc 3d": 12, "the rest": 4}}, "ground_state": {"method": "r²SCAN", "program": "our DFT code", "energy_above_hull_meV_per_atom": 0, "magnetic_order": "none"}, "run_times": {"this_property": ["Our DFT code, r²SCAN single point with density of states (24 atoms, 80 k-points, 704-point k-mesh for the density of states): 33 s on 16 vCPUs (AMD EPYC)."]}}